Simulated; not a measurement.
{"molecule": "MoCl2(NH2)", "what": "How amidodichloromolybdenum ionises, takes up an electron and breaks into ions, in the gas", "formula": "H2Cl2MoN", "ligands": {"NH2": "amido"}, "about": "Each species is calculated as one molecule in vacuum, in its lowest form found. Molecules are chosen to fill series, and some have never been made.", "series": ["The ions of MCl2(NH2), in the gas", "The ions of Mo(NH2)X2, in the gas", "The ions of MoCl2X, in the gas", "The ions of MoClₙ(NH2), in the gas", "The ions of MoCl₃₋ₙ(NH2)ₙ, in the gas", "Ions by the loss of Cl from MCl2(NH2), in the gas", "Ions by the loss of X from Mo(NH2)X2, in the gas", "Ions by the loss of Cl from MoCl2X, in the gas", "Ions by the loss of Cl from MoClₙ(NH2), in the gas", "Ions by the loss of NH2 from MCl2(NH2), in the gas", "Ions by the loss of NH2 from Mo(NH2)X2, in the gas", "Ions by the loss of X from MoCl2X, in the gas", "Ions by the loss of NH2 from MoClₙ(NH2), in the gas"], "method": {"program": "PySCF 2.15.1, with density fitting. Our own code converges most of its orbitals, by direct minimisation, moves the atoms, and does some of its sums in a faster order.", "structures": "Relaxed in ωB97X-D3(BJ) and def2-TZVP (def2-SVP on C and H past 12 atoms), with core potentials beyond Kr, and with diffuse s and p functions for an anion. Differences of its forces gave the harmonic vibrations. Hirshfeld's charges and spins rest on spherical, spin-restricted Hartree–Fock atoms in their ground configurations, with fractional fillings.", "search": "A neutral's shapes, conformers and spins were searched with the learned potential OrbMol-v2, and then with DFT. Each ion was relaxed in its likely spins, first in def2-SVP, from the neutral's structure, from forms that the potential proposed and, with up to 8 atoms, from stretched and bent ones. It's the lowest form that any start reached, even if its bonds changed. Other isomers weren't searched for, and may lie lower.", "energies": "Differences of single points on those structures, with all electrons and scalar relativity (X2C), in x2c-TZVPPall with diffuse s, p and d functions (on H, x2c-TZVPall with a diffuse s). Each electronic state is the lowest found in ωB97X-D3(BJ), and the other methods start from it. Open shells are unrestricted, and so is a singlet where that was found to lower it. The main method is ωB97M-V, whose VV10 term is added after convergence, and B2GP-PLYP is a double hybrid. Each species has the spin that is lowest in ωB97M-V, unless all three other functionals put another lower. PBE0, and r²SCAN more so, tend to spread a hole or an extra electron too widely, which makes such ions too stable. An anion counts only if it holds its electron, in ωB97M-V and at its own structure, since the energy of one that doesn't depends on the basis.", "CCSD(T)": "On BHandHLYP's determinant of the same state, in x2c-QZVPPall with diffuse s to f functions (on H, x2c-TZVPPall with diffuse s and p). The empty orbitals are cut to the natural ones with fillings over about 10⁻⁴, and MP2 adds the rest. The valence is correlated, with the outer core of groups 1 to 12 and the filled d shell of groups 13 and 14. It isn't extrapolated to a complete basis.", "shared_terms": "Every method's value includes the same spin–orbit shift, from two-component X2C with Boettger's screening, in a split-valence basis, with 30% exact and 70% non-collinear Slater exchange, whose spin part is scaled where a transition metal's spin would otherwise change. In tests that scaling itself lowered a state by up to 0.14 eV (2% of an ionisation energy), and which states had it isn't recorded. The shift can also miss much of a degenerate level's lowering, which matters most in small radicals of heavy metals. Adiabatic values and thresholds are for 0 K, with the same unscaled zero-point energies. Vertical ones have none. An affinity is positive where the anion lies below the neutral.", "neutrals_whose_search_was_refined_in_PBE0-D3(BJ)_in_dft": ["MoCl2", "NH2"]}, "checks_against_measurements": ["On 24 measured vertical ionisation energies of transition metals' compounds (d⁰ and d¹⁰ halides and oxides, metallocenes and two carbonyls), ωB97M-V is off by a mean of 0.22 eV (2.3%), which passes the limit of 5% that was set beforehand, as do its trends. It had no case like this one, so this counts as unchecked.", "On 23 measured adiabatic ionisation energies of transition metals' compounds (small oxides, carbonyls, Cp compounds and three monofluorides), ωB97M-V is off by a mean of 0.22 eV (2.9%), which passes the limit of 5% that was set beforehand, as do its trends. It had no case like this one, so this counts as unchecked.", "On 36 measured adiabatic electron affinities of transition metals' compounds (mostly oxides and carbonyls, with only two halides), ωB97M-V is off by a mean of 0.20 eV (9.8%), which passes the limit of 12% that was set beforehand, as do its trends. It had no case like this one, so this counts as unchecked.", "On 14 measured vertical detachment energies (two thirds of them of metal halides' closed-shell anions), ωB97M-V is off by a mean of 0.13 eV (2.7%), but that is too few to judge. It gave no value for 1 more. Its mean signed error is -2.0%, and its largest is 0.22 eV. Its differences between related molecules are 17% off, and 5 of the 5 that are clearly not zero have the right sign. The other methods' mean errors are PBE0-D3(BJ) 11.1% on 14, r²SCAN-D4 15.0% on 14, B2GP-PLYP-D3(BJ) 5.4% on 14, CCSD(T) 1.2% on 14.", "On 16 measured thresholds of dissociative ionisation (of halomethanes, three hydrides and three carbonyls), ωB97M-V is off by a mean of 0.25 eV (2.1%), which passes the limit of 3% that was set beforehand, as do its trends. It had no case like this one, so this counts as unchecked.", "Vertical affinities and the other thresholds have no check of their own."], "check_of_the_search": "120 of these molecules, of up to 25 atoms, were drawn at random and calculated again from other starts, with twice the search. Of 63 main-group ones, 59 kept their ionisation energies and adiabatic affinity within 0.05 eV (about 0.5% of an ionisation energy), and in 1 a value changed by over 0.2 eV or only one search found the ion. Of 57 with a transition metal, 54 kept their ionisation energies and adiabatic affinity within 0.05 eV (about 0.5% of an ionisation energy), and in none a value changed by over 0.2 eV or only one search found the ion.", "check_in_a_second_code": "Psi4 1.11 repeated ωB97M-V's single points for 56 small molecules drawn at random, from its own first guess and with no search for the electronic state. Of 99 adiabatic ionisation energies and affinities, 88 agree within 0.02 eV (about 0.2% of an ionisation energy, or 1% of an affinity), and 9 differ by over 0.1 eV. In 8 of those Psi4's total energies are the higher, as they would be if it stopped in a higher state. The median difference is 0.3 meV. ", "doubts": ["Some of these results are doubtful; see the notes after them."], "ionisation": {"vertical_ionisation_energy": {"eV": {"ωB97M-V": 8.7, "PBE0-D3(BJ)": 8.58, "r²SCAN-D4": 8.33, "B2GP-PLYP-D3(BJ)": 8.48, "CCSD(T)": 8.56}, "agreement": "They agree on its sign, and span 0.37 eV (4% of ωB97M-V's).", "of_which_eV": {"spin–orbit": -0.01}}, "adiabatic_ionisation_energy": {"eV": {"ωB97M-V": 8.34, "PBE0-D3(BJ)": 8.25, "r²SCAN-D4": 8.08, "B2GP-PLYP-D3(BJ)": 8.2, "CCSD(T)": 8.28}, "agreement": "They agree on its sign, and span 0.26 eV (3% of ωB97M-V's).", "of_which_eV": {"zero-point": 0.01, "spin–orbit": 0.0}}, "the_ion's_relaxation_from_the_neutral's_structure_in_ωB97M-V_eV": -0.38, "the_orbital_that_is_emptied_in_ωB97M-V": {"percent_on": {"Mo 4d": 70, "Cl 3p": 28}, "rms_radius_Å": 1.6, "without_that_electron_it_is_a": "triplet"}}, "attachment": {"vertical_electron_affinity": {"eV": {"ωB97M-V": 1.04, "PBE0-D3(BJ)": 0.87, "r²SCAN-D4": 0.87, "B2GP-PLYP-D3(BJ)": 1.04, "CCSD(T)": 1.08}, "agreement": "They agree on its sign, and span 0.21 eV (20% of ωB97M-V's).", "of_which_eV": {"spin–orbit": 0.0}}, "adiabatic_electron_affinity": {"eV": {"ωB97M-V": 1.56, "PBE0-D3(BJ)": 1.45, "r²SCAN-D4": 1.42, "B2GP-PLYP-D3(BJ)": 1.45, "CCSD(T)": 1.52}, "agreement": "They agree on its sign, and span 0.14 eV (9% of ωB97M-V's).", "of_which_eV": {"zero-point": 0.04, "spin–orbit": 0.0}}, "anion's_vertical_detachment_energy": {"eV": {"ωB97M-V": 2.71, "PBE0-D3(BJ)": 2.65, "r²SCAN-D4": 2.54, "B2GP-PLYP-D3(BJ)": 2.68, "CCSD(T)": 2.64}, "agreement": "They agree on its sign, and span 0.17 eV (6% of ωB97M-V's).", "of_which_eV": {"spin–orbit": -0.01}}, "the_ion's_relaxation_from_the_neutral's_structure_in_ωB97M-V_eV": -0.48, "the_extra_electron's_orbital_in_the_relaxed_anion_in_ωB97M-V": {"percent_on": {"Mo 4d": 65, "N 2p": 28, "beyond the free atoms' filled and partly filled shells": 5}, "rms_radius_Å": 1.6, "without_that_electron_it_is_a": "quartet"}}, "breaking": {"a_threshold_is": "The least energy that an electron has to bring, for two parts at rest in their lowest forms. An ion can appear later than that, since no barrier or rate of breaking is calculated, and attachment happens only at the molecule's resonances, which aren't calculated either. A negative threshold means that the step gives out energy. To break a bond into neutrals or an ion pair, an electron usually has to excite the molecule first, which can take several eV more than the energy given. Only the breaks that are listed were calculated, and another, such as one within a ligand or the loss of H2 or HX, may need less.", "breaks": [{"parts": [{"species": "MoCl(NH2)", "name": "amidochloromolybdenum", "spins": {"MoCl(NH2)": "quintet", "MoCl(NH2)⁺": "quartet", "MoCl(NH2)⁻": "sextet"}, "in_ωB97M-V_eV": {"adiabatic ionisation energy": 7.67, "adiabatic electron affinity": 1.13}}, {"species": "Cl", "name": "chlorine atom", "spins": {"Cl": "doublet", "Cl⁺": "triplet", "Cl⁻": "singlet"}, "in_ωB97M-V_eV": {"adiabatic ionisation energy": 12.99, "adiabatic electron affinity": 3.59}}], "thresholds": [{"bond dissociation energy at 0 K": "MoCl2(NH2) → MoCl(NH2) + Cl", "eV": {"ωB97M-V": 4.21, "PBE0-D3(BJ)": 4.19, "r²SCAN-D4": 4.25, "B2GP-PLYP-D3(BJ)": 4.23, "CCSD(T)": 4.16}, "agreement": "They agree on its sign, and span 0.09 eV (2% of ωB97M-V's).", "of_which_eV": {"zero-point": -0.05, "spin–orbit": -0.04}}, {"dissociative ionisation": "e⁻ + MoCl2(NH2) → MoCl(NH2)⁺ + Cl + 2 e⁻", "eV": {"ωB97M-V": 11.88, "PBE0-D3(BJ)": 11.85, "r²SCAN-D4": 11.84, "B2GP-PLYP-D3(BJ)": 11.87, "CCSD(T)": 11.86}, "agreement": "They agree on its sign, and span 0.04 eV (0% of ωB97M-V's).", "of_which_eV": {"zero-point": -0.04, "spin–orbit": -0.04}, "dissociation_energy_of_MoCl2(NH2)⁺_into_these_in_ωB97M-V_eV": 3.54}, {"dissociative ionisation": "e⁻ + MoCl2(NH2) → MoCl(NH2) + Cl⁺ + 2 e⁻", "eV": {"ωB97M-V": 17.2, "PBE0-D3(BJ)": 17.17, "r²SCAN-D4": 17.28, "B2GP-PLYP-D3(BJ)": 17.12, "CCSD(T)": 17.06}, "agreement": "They agree on its sign, and span 0.22 eV (1% of ωB97M-V's).", "of_which_eV": {"zero-point": -0.05, "spin–orbit": -0.01}, "dissociation_energy_of_MoCl2(NH2)⁺_into_these_in_ωB97M-V_eV": 8.86}, {"dissociative attachment": "e⁻ + MoCl2(NH2) → MoCl(NH2)⁻ + Cl", "eV": {"ωB97M-V": 3.08, "PBE0-D3(BJ)": 3.05, "r²SCAN-D4": 3.15, "B2GP-PLYP-D3(BJ)": 3.11, "CCSD(T)": 2.96}, "agreement": "They agree on its sign, and span 0.19 eV (6% of ωB97M-V's).", "of_which_eV": {"zero-point": -0.11, "spin–orbit": -0.04}, "dissociation_energy_of_MoCl2(NH2)⁻_into_these_in_ωB97M-V_eV": 4.64}, {"dissociative attachment": "e⁻ + MoCl2(NH2) → MoCl(NH2) + Cl⁻", "eV": {"ωB97M-V": 0.63, "PBE0-D3(BJ)": 0.67, "r²SCAN-D4": 0.68, "B2GP-PLYP-D3(BJ)": 0.72, "CCSD(T)": 0.64}, "agreement": "They agree on its sign, and span 0.09 eV (14% of ωB97M-V's).", "of_which_eV": {"zero-point": -0.05, "spin–orbit": 0.0}, "dissociation_energy_of_MoCl2(NH2)⁻_into_these_in_ωB97M-V_eV": 2.19}, {"ion pair": "e⁻ + MoCl2(NH2) → MoCl(NH2)⁺ + Cl⁻ + e⁻", "eV": {"ωB97M-V": 8.3, "PBE0-D3(BJ)": 8.33, "r²SCAN-D4": 8.27, "B2GP-PLYP-D3(BJ)": 8.36, "CCSD(T)": 8.34}, "agreement": "They agree on its sign, and span 0.09 eV (1% of ωB97M-V's).", "of_which_eV": {"zero-point": -0.04, "spin–orbit": 0.0}}]}, {"parts": [{"species": "MoCl2", "name": "molybdenum dichloride", "spins": {"MoCl2": "quintet", "MoCl2⁺": "quartet", "MoCl2⁻": "sextet"}, "in_ωB97M-V_eV": {"adiabatic ionisation energy": 8.69, "adiabatic electron affinity": 2.35}}, {"species": "NH2", "name": "amino radical", "spins": {"NH2": "doublet", "NH2⁺": "triplet", "NH2⁻": "singlet"}, "in_ωB97M-V_eV": {"adiabatic ionisation energy": 11.11, "adiabatic electron affinity": 0.67}}], "thresholds": [{"bond dissociation energy at 0 K": "MoCl2(NH2) → MoCl2 + NH2", "eV": {"ωB97M-V": 3.63, "PBE0-D3(BJ)": 3.6, "r²SCAN-D4": 3.58, "B2GP-PLYP-D3(BJ)": 3.7, "CCSD(T)": 3.69}, "agreement": "They agree on its sign, and span 0.12 eV (3% of ωB97M-V's).", "of_which_eV": {"zero-point": -0.18, "spin–orbit": 0.0}}, {"dissociative ionisation": "e⁻ + MoCl2(NH2) → MoCl2⁺ + NH2 + 2 e⁻", "eV": {"ωB97M-V": 12.32, "PBE0-D3(BJ)": 12.24, "r²SCAN-D4": 12.1, "B2GP-PLYP-D3(BJ)": 12.26, "CCSD(T)": 12.31}, "agreement": "They agree on its sign, and span 0.22 eV (2% of ωB97M-V's).", "of_which_eV": {"zero-point": -0.17, "spin–orbit": -0.01}, "dissociation_energy_of_MoCl2(NH2)⁺_into_these_in_ωB97M-V_eV": 3.98}, {"dissociative ionisation": "e⁻ + MoCl2(NH2) → MoCl2 + NH2⁺ + 2 e⁻", "eV": {"ωB97M-V": 14.74, "PBE0-D3(BJ)": 14.7, "r²SCAN-D4": 14.66, "B2GP-PLYP-D3(BJ)": 14.79, "CCSD(T)": 14.82}, "agreement": "They agree on its sign, and span 0.16 eV (1% of ωB97M-V's).", "of_which_eV": {"zero-point": -0.24, "spin–orbit": 0.0}, "dissociation_energy_of_MoCl2(NH2)⁺_into_these_in_ωB97M-V_eV": 6.4}, {"dissociative attachment": "e⁻ + MoCl2(NH2) → MoCl2⁻ + NH2", "eV": {"ωB97M-V": 1.28, "PBE0-D3(BJ)": 1.22, "r²SCAN-D4": 1.24, "B2GP-PLYP-D3(BJ)": 1.34, "CCSD(T)": 1.24}, "agreement": "They agree on its sign, and span 0.12 eV (9% of ωB97M-V's).", "of_which_eV": {"zero-point": -0.19, "spin–orbit": 0.0}, "dissociation_energy_of_MoCl2(NH2)⁻_into_these_in_ωB97M-V_eV": 2.84}, {"dissociative attachment": "e⁻ + MoCl2(NH2) → MoCl2 + NH2⁻", "eV": {"ωB97M-V": 2.96, "PBE0-D3(BJ)": 3.06, "r²SCAN-D4": 3.05, "B2GP-PLYP-D3(BJ)": 3.06, "CCSD(T)": 2.97}, "agreement": "They agree on its sign, and span 0.10 eV (3% of ωB97M-V's).", "of_which_eV": {"zero-point": -0.19, "spin–orbit": 0.0}, "dissociation_energy_of_MoCl2(NH2)⁻_into_these_in_ωB97M-V_eV": 4.52}, {"ion pair": "e⁻ + MoCl2(NH2) → MoCl2⁺ + NH2⁻ + e⁻", "eV": {"ωB97M-V": 11.65, "PBE0-D3(BJ)": 11.7, "r²SCAN-D4": 11.57, "B2GP-PLYP-D3(BJ)": 11.62, "CCSD(T)": 11.59}, "agreement": "They agree on its sign, and span 0.13 eV (1% of ωB97M-V's).", "of_which_eV": {"zero-point": -0.18, "spin–orbit": -0.01}}]}], "notes": ["In ωB97M-V the lowest dissociative ionisation here is e⁻ + MoCl2(NH2) → MoCl(NH2)⁺ + Cl + 2 e⁻, at 11.88 eV. It's the lowest in the other methods too.", "In ωB97M-V the lowest dissociative attachment here is e⁻ + MoCl2(NH2) → MoCl(NH2) + Cl⁻, at 0.63 eV. It's the lowest in the other methods too."]}, "structures": [{"species": "MoCl2(NH2)", "spin": "quartet", "⟨S²⟩_in_ωB97M-V": 3.76, "spins_relaxed": ["doublet", "quartet"], "starts_relaxed": {"by the learned potential": 30, "by DFT": 10}, "in_ωB97X-D3(BJ)": {"parts": [{"part": "Mo", "count": 1, "Hirshfeld_charge_e": 0.58, "Hirshfeld_spin": 2.73}, {"part": "Cl", "count": 2, "distances_Å": {"Mo–Cl": 2.272}, "Hirshfeld_charge_e": -0.25, "Hirshfeld_spin": 0.11}, {"part": "NH2", "count": 1, "distances_Å": {"Mo–N": 1.897}, "Hirshfeld_charge_e": -0.08, "Hirshfeld_spin": 0.06}], "angles_degrees": {"Cl–Mo–Cl": [125], "Cl–Mo–N": [118]}, "zero_point_energy_eV": 0.754, "harmonic_wavenumbers_cm⁻¹": "98 100 154 331 387 438 532 629 734 1563 3548 3643", "atoms_Å": "Mo 0.000 0.000 0.000; Cl 0.625 -2.135 -0.462; Cl -0.668 1.515 -1.556; N 0.039 0.557 1.813; H 0.842 0.975 2.267; H -0.740 0.474 2.455"}}, {"species": "MoCl2(NH2)⁺", "spin": "triplet", "⟨S²⟩_in_ωB97M-V": 2.02, "spins_relaxed": ["singlet", "triplet", "quintet"], "electronic_energies_of_other_low_spins_over_this_one_eV": {"singlet": {"ωB97M-V": 0.27, "PBE0-D3(BJ)": 0.31, "r²SCAN-D4": 0.23, "B2GP-PLYP-D3(BJ)": 0.25, "note": "This is a mixture of spins (⟨S²⟩ is 0.88 in ωB97M-V), so the pure singlet's gap may differ much. It's probably about twice as large."}}, "starts_relaxed": {"by the learned potential": 48, "by DFT": 16}, "in_ωB97X-D3(BJ)": {"parts": [{"part": "Mo", "count": 1, "Hirshfeld_charge_e": 0.86, "Hirshfeld_spin": 1.83}, {"part": "Cl", "count": 2, "distances_Å": {"Mo–Cl": 2.176}, "Hirshfeld_charge_e": -0.01, "Hirshfeld_spin": 0.11}, {"part": "NH2", "count": 1, "distances_Å": {"Mo–N": 1.848}, "Hirshfeld_charge_e": 0.17, "Hirshfeld_spin": -0.05}], "angles_degrees": {"Cl–Mo–Cl": [114], "Cl–Mo–N": [121]}, "zero_point_energy_eV": 0.765, "harmonic_wavenumbers_cm⁻¹": "40 114 127 405 471 501 605 726 795 1534 3465 3560", "atoms_Å": "Mo 0.000 0.000 0.000; Cl 1.483 -1.328 -0.879; Cl -1.200 1.087 -1.455; N 0.227 0.661 1.711; H 0.935 0.329 2.367; H -0.306 1.437 2.105"}}, {"species": "MoCl2(NH2)⁻", "spin": "quintet", "⟨S²⟩_in_ωB97M-V": 6.01, "spins_relaxed": ["singlet", "triplet", "quintet"], "electronic_energies_of_other_low_spins_over_this_one_eV": {"triplet": {"ωB97M-V": 0.41, "PBE0-D3(BJ)": 0.52, "r²SCAN-D4": 0.47, "B2GP-PLYP-D3(BJ)": 0.34}}, "starts_relaxed": {"by the learned potential": 66, "by DFT": 17}, "in_ωB97X-D3(BJ)": {"parts": [{"part": "Mo", "count": 1, "Hirshfeld_charge_e": 0.26, "Hirshfeld_spin": 3.57}, {"part": "Cl", "count": 2, "distances_Å": {"Mo–Cl": 2.426}, "Hirshfeld_charge_e": -0.47, "Hirshfeld_spin": 0.14}, {"part": "NH2", "count": 1, "distances_Å": {"Mo–N": 2.015}, "Hirshfeld_charge_e": -0.32, "Hirshfeld_spin": 0.15}], "angles_degrees": {"Cl–Mo–Cl": [159], "Cl–Mo–N": [100, 101]}, "zero_point_energy_eV": 0.713, "harmonic_wavenumbers_cm⁻¹": "59 81 84 280 300 318 417 595 683 1540 3527 3622", "atoms_Å": "Mo 0.000 0.000 0.000; Cl 1.205 -2.086 0.284; Cl -1.200 1.786 -1.119; N 0.083 0.721 1.880; H 0.815 0.371 2.486; H -0.002 1.723 2.005"}}], "notes_on_the_results": {"doubts": ["The quartet of MoCl(NH2)⁻ lies too close to its sextet to be sure of its spin."]}, "run_times": ["search over shapes, conformers and spins, with the learned potential OrbMol-v2, 2 runs (5 to 6 atoms): 14 to 29 s each on 4 vCPUs (AMD EPYC).", "ωB97X-D3(BJ) relaxations of a neutral species, with its vibrations, and its single points in four functionals and with spin–orbit coupling, and its ions at that structure, its Hartree–Fock orbitals and its dipole in small fields, in PySCF, 5 runs (1 to 6 atoms): 20 to 1,079 s each on 4 vCPUs (AMD EPYC, Intel Xeon).", "CCSD(T) in a quadruple-zeta basis, in PySCF, 6 runs (6 atoms): 690 to 1,516 s each on 16 vCPUs (AMD EPYC, Intel Xeon).", "search over the ions' shapes, conformers and spins, with the learned potential OrbMol-v2, 4 runs (3 to 6 atoms): 16 to 43 s each on 4 vCPUs (AMD EPYC, Intel Xeon).", "ωB97X-D3(BJ) relaxations of a cation, with its vibrations, and its single points in four functionals and with spin–orbit coupling, in PySCF, 5 runs (1 to 6 atoms): 14 to 1,351 s each on 4 vCPUs (AMD EPYC, Intel Xeon).", "ωB97X-D3(BJ) relaxations of an anion, with its vibrations, and its single points in four functionals and with spin–orbit coupling, in PySCF, 5 runs (1 to 6 atoms): 13 to 1,262 s each on 4 vCPUs (AMD EPYC, Intel Xeon).", "CCSD(T) in a quadruple-zeta basis, in PySCF, 12 runs (3 to 5 atoms): 232 to 625 s each on 8 vCPUs (AMD EPYC, Intel Xeon).", "CCSD(T) in a quadruple-zeta basis, in PySCF, 6 runs (1 to 3 atoms): 6 to 10 s each on 4 vCPUs (AMD EPYC)."]}